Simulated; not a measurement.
{"formula": "AgH2F3", "space_group": "C2/c", "property": "electric field gradients and quadrupole couplings", "method": {"name": "r²SCAN", "program": "dft", "known_error": "In our tests on 74 crystals, 83 quadrupole couplings of various elements lay typically 10% from the measured ones, and within 25% four times in five, though small ones can be far off."}, "notes": ["The gradients are for atoms at rest. Vzz is the tensor's principal value of largest size. A coupling is the size of eQVzz/h, for the isotope's tabulated quadrupole moment Q (Stone, IAEA, INDC(NDS)-0833, 2021). A site's number counts its element's sites in the structure's order.", "Our tests had no ²H.", "The remaining notes are on the crystal's structure and ground state.", "r²SCAN puts Cu's and Ag's filled d levels too high, so such a compound's gap is typically 1 to 2 eV too narrow, and can close."], "caution": "The crystal's structure or ground state is in some doubt; see the notes after the results.", "structure": {"cell": {"a": 8.124, "b": 5.991, "c": 5.574, "beta": 115.6}, "sites": [["Ag", "4e", 0, 0.1251, 0.25], ["H", "8f", 0.1335, 0.423, 0.8011], ["F", "4e", 0, 0.7198, 0.25], ["F", "8f", 0.2202, 0.4473, 0.3233]], "relaxed_in": "r²SCAN", "starting_structure": "a calculated one from the Alexandria database"}, "values": {"sites": {"Ag": {"Vzz_1e21_V_per_m2": 5.87, "asymmetry": 0.13}, "H": {"Vzz_1e21_V_per_m2": 1.64, "asymmetry": 0.08, "Vzz_axis": "towards a neighbouring F", "isotope": "2H", "quadrupole_coupling_size_MHz": 0.113, "highest_NQR_line_MHz": 0.087}, "F1": {"Vzz_1e21_V_per_m2": -6.63, "asymmetry": 0.1}, "F2": {"Vzz_1e21_V_per_m2": 14.8, "asymmetry": 0.33}}}, "ground_state": {"method": "r²SCAN", "program": "dft", "energy_above_hull_meV_per_atom": 15, "magnetic_order": "none"}, "notes_on_the_results": {"notes": ["Among the atoms of H, Vzz lies along 2 different directions.", "The remaining notes are on the crystal's structure and ground state.", "The crystal's relaxation moved far from the starting structure."]}, "run_times": {"this_property": ["r²SCAN single point with electric field gradients (12 atoms, 320 k-points): 12 s on 4 vCPUs (Intel Xeon)."]}}